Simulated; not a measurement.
{"formula": "Na2FeTeO6", "space_group": "R3", "property": "Bader charges", "method": {"name": "r²SCAN+U (U = 2.5 eV on Fe), with Bader's analysis of the density", "program": "our DFT code", "known_error": "In our tests on over 100 crystals, our DFT code's and VASP's mean charges of an element differed by 0.01 e in the median, and by about 0.3 e at most, in perchlorates, where our DFT code's match a calculation with all the electrons."}, "notes": ["Sites are numbered by element in the order of the structure's list, and are given only where an element's atoms differ by 0.05 e or more.", "A range is over the atoms of one site, which the magnetic order or its distortion makes unlike.", "A Bader charge is not an oxidation state: in a salt it's usually smaller, and in an alloy it also counts how the atoms share the space.", "Our own script averages the atoms' charges, and gives any maximum of the density on a bond between two like atoms of a non-metal or metalloid to those atoms.", "The values leave out spin–orbit coupling.", "The remaining notes are on the crystal's structure and ground state.", "In our tests on oxides, the gap in r²SCAN with a U missed measured ones by 0.5 eV on average, and was about as often too wide as too narrow.", "r²SCAN+U can choose the wrong magnetic order, or give one to a crystal that really has none."], "caution": "The crystal's structure or ground state is in some doubt; see the notes after the results.", "values": {"mean_charges_e": {"Na": 0.89, "Fe": 1.97, "Te": 3.4, "O": -1.19}, "charges_of_unlike_sites_e": {"O1": {"from": -1.25, "to": -1.15}, "O2": {"from": -1.24, "to": -1.13}}, "mean_basin_volumes_Å3": {"Na": 8.2, "Fe": 7.2, "Te": 8.7, "O": 15.0}}, "structure": {"cell": {"a": 5.182, "c": 15.808}, "sites": [["Na", "3a", 0, 0, 0], ["Na", "3a", 0, 0, 0.2803], ["Fe", "3a", 0, 0, 0.4772], ["Te", "3a", 0, 0, 0.8002], ["O", "9b", 0.0041, 0.3894, 0.0683], ["O", "9b", 0.0573, 0.712, 0.5402]], "relaxed_in": "r²SCAN+U (U = 2.5 eV on Fe)", "starting_structure": "a calculated one, made by putting other elements into a structure from the Materials Project or the Crystallography Open Database and relaxing it with the learned potential PET-OMat"}, "ground_state": {"method": "r²SCAN+U", "program": "our DFT code", "energy_above_hull_meV_per_atom": 16, "magnetic_order": "ferromagnetic", "kind_of_order_is_decided_in_this_method": false}, "notes_on_the_results": {"notes": ["The remaining notes are on the crystal's structure and ground state.", "The magnetic order is undecided, since the lowest states are too close to rank with confidence.", "A distortion to a lower symmetry strains the crystal by up to 2.5% and shifts atoms by up to 0.08 Å, which is averaged out in the structure that is given."]}, "run_times": {"this_property": ["Our DFT code, r²SCAN+U single point with Bader charges (10 atoms, 336 k-points, spin-polarised): 53 s on 16 vCPUs (Intel Xeon)."]}}